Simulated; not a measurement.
{"formula": "CaLa2PtO6", "space_group": "P2_1/c", "property": "Seebeck coefficient against doping and temperature", "of": {"carriers": "holes"}, "method": {"name": "Boltzmann equation at a constant relaxation time, on HSE06's bands with spin–orbit coupling, as our own script fitted them to its levels and r²SCAN's", "program": "The DFT code and BoltzTraP2 26.3.1", "known_error": "In our only tests with gaps over 1 eV in r²SCAN, on three oxides and TiCoSb, whose gaps reach 2.2 eV, it fell short of all 14 measured coefficients, typically by a third. Our checks add no k-points between the lines that a note describes, so a value can occasionally be off by several times what they show, above all where many bands cross near an edge, as in a supercell."}, "notes": ["Each mass is that of one parabolic band with as many holes and the same conductivity or Seebeck coefficient.", "The values without an axis are for grains of all orientations side by side. In so low a symmetry the axes are the conductivity's principal ones, which are found anew at each doping and temperature.", "While one sign of carrier conducts, the coefficient depends on how the relaxation time changes with energy, and not on its length. The second set of values has scattering in proportion to the density of states, which in doped crystals missed measurements by more, nearly always falling short, and sometimes had the wrong sign.", "Doping only moves the Fermi level in the static crystal's bands, which is crude at 10²¹ per cm³. Phonon drag and polarons are left out, and whether the crystal can be so doped or so heated isn't calculated.", "The remaining notes are on the crystal's structure and ground state.", "In our tests on compounds of Rh, Ir, Pd, Pt or Au with oxygen or a halogen, the gap in r²SCAN was typically 30 to 50% narrower than HSE06's, which may itself be too wide."], "caution": "Some of these results are doubtful; see the notes after them.", "values": {"net_doping_per_cm3": [1e+18, 1e+19, 1e+20, 1e+21], "seebeck_coefficient_microvolt_per_K": {"300 K": [693, 495, 301, 129], "600 K": [782, 584, 386, 193], "900 K": [813, 615, 417, 218]}, "seebeck_coefficient_with_scattering_by_density_of_states_microvolt_per_K": {"300 K": [606, 408, 215, 55], "600 K": [726, 528, 331, 150], "900 K": [790, 592, 394, 205]}, "seebeck_coefficient_by_axis_microvolt_per_K": {"best conducting": {"300 K": [707, 509, 315, 140], "600 K": [786, 588, 390, 194], "900 K": [814, 615, 416, 217]}, "second": {"300 K": [688, 490, 297, 133], "600 K": [794, 596, 398, 208], "900 K": [825, 627, 428, 230]}, "third": {"300 K": [679, 481, 286, 105], "600 K": [757, 559, 361, 166], "900 K": [794, 595, 397, 199]}}, "conductivity_over_relaxation_time_1e18_per_ohm_m_s": {"300 K": [0.0049, 0.049, 0.47, 3.6], "600 K": [0.0027, 0.027, 0.26, 2.3], "900 K": [0.0019, 0.019, 0.19, 1.7]}, "conductivity_over_relaxation_time_by_axis_1e18_per_ohm_m_s": {"best conducting": {"300 K": [0.0057, 0.057, 0.56, 4.7], "600 K": [0.0034, 0.034, 0.34, 3.0], "900 K": [0.0024, 0.024, 0.24, 2.2]}, "second": {"300 K": [0.0048, 0.048, 0.46, 3.4], "600 K": [0.0028, 0.028, 0.27, 2.4], "900 K": [0.0021, 0.021, 0.21, 1.9]}, "third": {"300 K": [0.0041, 0.041, 0.39, 2.7], "600 K": [0.0019, 0.019, 0.19, 1.5], "900 K": [0.0012, 0.012, 0.12, 1.0]}}, "fermi_level_below_the_valence_band_top_eV": {"300 K": [-0.14, -0.08, -0.02, 0.05], "600 K": [-0.36, -0.25, -0.13, 0.0], "900 K": [-0.6, -0.42, -0.24, -0.06]}, "conductivity_mass_in_electron_masses": {"300 K": [5.8, 5.8, 6.0, 7.9], "600 K": [10, 10, 11, 12], "900 K": [15, 15, 15, 16]}, "seebeck_mass_in_electron_masses": {"300 K": [4.7, 4.7, 4.8, 5.0], "600 K": [4.7, 4.7, 4.7, 4.5], "900 K": [4.0, 4.0, 4.0, 3.7]}, "highest_power_factor_over_relaxation_time_1e10_W_per_m_K2_s": {"300 K": 6.4, "600 K": 8.6, "900 K": 8.2}, "doping_at_that_power_factor_per_cm3": {"300 K": 6e+20, "600 K": 1e+21, "900 K": 1e+21}, "seebeck_coefficient_at_that_power_factor_microvolt_per_K": {"300 K": 169, "600 K": 193, "900 K": 218}, "gap_of_these_bands_eV": 3.98}, "structure": {"cell": {"a": 5.689, "b": 5.939, "c": 9.909, "beta": 124.52}, "sites": [["Ca", "2a", 0, 0, 0], ["La", "4e", 0.266, 0.0572, 0.7491], ["Pt", "2d", 0.5, 0, 0.5], ["O", "4e", 0.1575, 0.0417, 0.2663], ["O", "4e", 0.2646, 0.6872, 0.0532], ["O", "4e", 0.3801, 0.2154, 0.0605]], "relaxed_in": "r²SCAN", "starting_structure": "a calculated one from the Alexandria database"}, "ground_state": {"method": "r²SCAN", "program": "dft", "energy_above_hull_meV_per_atom": 0, "magnetic_order": "none"}, "notes_on_the_results": {"notes": ["The holes are so heavy that they may hop rather than move in bands, which the calculation assumes.", "The bands are r²SCAN's, corrected by a fit to HSE06's own levels at 38 k-points. Near the edges the fit misses a point that is left out of it by about 2 meV, on average.", "The bands have a gap of 3.98 eV, against a gap of 2.65 eV in r²SCAN with spin–orbit coupling. HSE06 places f bands only roughly, so these results would be unreliable if the narrow f bands of La lay near a band edge, which this calculation doesn't tell.", "Within 0.3 eV of their top, the valence bands have maxima at the zone-boundary point k = (0.5, 0.5, −0.5) (one valley), at the zone-boundary point k = (0.5, 0, 0) (one valley, 0.04 eV lower) and at the zone-boundary point k = (0.5, 0.5, −0.5) (one valley, 0.13 eV lower). Here k is in the reciprocal axes of the conventional cell. Valleys with a barrier of under 15 meV between them count as one. Where two bands cross, the interpolation can make the crossing look like a valley.", "The sums count the calculated bands' states within 1.2 eV of the band edges, with BoltzTraP2's limit on the Fermi function's argument (fd._FD_XMAX) set to 60. For the second set, our script finds the mean squared velocity at each energy in bins of 0.005 meV, on up to eight randomly shifted k-meshes.", "BoltzTraP2 interpolated the bands from 622 k-points that symmetry leaves distinct, and misses further points near the edges by about 1 meV. The crystal's lattice planes lie up to 8.2 Å apart, so each k-point near a band edge was put on a line of 12 across the zone, at right angles to those planes. As a check, the sums were repeated with lines of half as many, and with a Fourier series that is smoother from one line to the next, each time with other random shifts. That changes the given tables of Seebeck coefficients and conductivities by 1% or less, with a coefficient's size taken as at least 86 μV/K and at most 500.", "The highest power factor is sought among the dopings of 10¹⁷ to 10²¹ per cm³ that give the coefficient the carriers' own sign, and leave the Fermi level within 0.5 eV of the gap. At 600 and 900 K it is still rising at one of those limits."]}, "run_times": {"this_property": ["r²SCAN+SOC single point with band energies, 7 runs (20 atoms, 36 k-points): from 17 s (bands at 21 k-points) to 69 s (bands at 61 k-points) on 16 vCPUs, summing to 5.0 min.", "Gaussian-process model of a hybrid's correction to the bands, 3 runs: 2 s each on 4 vCPUs (AMD EPYC), summing to 6 s.", "HSE06+SOC single point with band energies, 3 runs (20 atoms, 18 k-points, light settings): from 2.1 min (bands at 9 k-points) to 3.5 min (bands at 12 k-points) on 32 vCPUs (Intel Xeon), summing to 8.9 min.", "r²SCAN+SOC single point with band energies, 5 runs (20 atoms, 36 k-points, bands at 84 k-points): 70 s to 3.1 min each on 16 vCPUs (Intel Xeon), summing to 9.8 min.", "BoltzTraP2, band interpolation and Boltzmann transport, 3 runs (20 atoms, 10 bands): from 19 s (622 irreducible k-points) to 20 s (334 irreducible k-points) on 4 vCPUs (AMD EPYC), summing to 59 s.", "BoltzTraP2, band interpolation and search for valleys (20 atoms, 10 bands, 208 irreducible k-points): 4 s on 4 vCPUs (AMD EPYC).", "Together these used 8.8 vCPU-hours."]}}